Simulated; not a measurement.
{"fragment": "HCl", "formula": "HCl", "covered_by": "O*, 12 in the cell, or 10.7 a nm²", "face": "Mo(110)", "about": "Part of a network of reactions for the thermal atomic layer deposition of Mo on itself. The slab was cut from the crystal at rev-vdW-DF2's lattice (a = 3.149 Å), and is 6.7 Å thick, with its lowest 50% of atoms held. In rev-vdW-DF2's tests of this slab with Cl, CO and an adatom, a finer k-mesh than the energies' moved an energy of adsorption by up to 0.03 eV (1.5%), a wider cell (where the site was the same) by 0.02 eV (0.8%), and more held layers by 0.02 eV (0.9%), where the percentages are of those energies' mean size. ", "method": "Plane-wave PAW DFT in our DFT code. rev-vdW-DF2 made the structures and vibrations, from starts that learned potentials proposed, and r²SCAN+rVV10, optB88-vdW and RPBE are single points on those structures. optB88-vdW is close kin to rev-vdW-DF2, so their agreement shows little. RPBE has no dispersion, so it binds large fragments too weakly, to the slab and to each other. A star marks what is adsorbed. Energies are electronic, with no zero-point energy unless they say so. PET-MAD ran with D3 dispersion. The slab is Mo64, with its lowest 32 atoms held, in a cell of 1.12 nm² by 22.5 Å, with a dipole correction. Its k-mesh is 2×2 shifted for structures and 3×3 for energies, which are extrapolated from a Gaussian smearing of 0.2 eV. Each energy had a search for lower electronic states. rev-vdW-DF2's also tested for a magnet, and the other methods have spin only where it found one. In a bond or a structure the slab's atoms are marked (s) and the layer's (l), and z is from the slab's highest atom under the layer alone. Atoms count as bonded within 1.22 times the sum of their covalent radii plus 0.1 Å, and hollows of different stacking aren't told apart. Wavenumbers are with the slab held still, so by the reduced mass the stretch of a bond to one of its atoms is too low, by up to about half where that atom is much the lighter. The layer is held still too, so the stretch of a heavy atom's bond to one of its light atoms can be several times too low. The layer's copies are spectators, and whatever the equation names is added to them. Every structure has that same count, which stay whole on the slab but are arranged anew, and its energy is taken against the layer alone, as its own search arranged it, which needn't be the lowest way. What is added can squeeze the spectators into the rest of a small cell, which can cost more than on a wide face at this coverage. Only a metal atom that is added, bare or in a complex, may bond to spectators, and not if one of its ligands is their like. Any other bond to one counts as another species, and so as another step. Whether such a layer would form, or last at a process's temperature, isn't tested here.", "the_layer_alone_in_rev-vdW-DF2": {"copies_by_their_bonds": {"O to 3 Mo": 11, "O to 4 Mo": 1}}, "known_errors": ["Against 9 binding energies of H, O and small molecules on Ru, Rh and Ir, derived from measurements, the mean absolute error was 0.33 eV (29% of the mean size) in rev-vdW-DF2, 0.49 (43%) in r²SCAN+rVV10, 0.33 (29%) in optB88-vdW and 0.29 (25%) in RPBE. In rev-vdW-DF2, all of them were too strong. RPBE's error is mostly that of NH₃ and two alkanes, which it binds too weakly or not at all. In rev-vdW-DF2, 7 differences between them of over 0.2 eV (0.61 on average) were 25% off, and 100% had the right sign. So rev-vdW-DF2 missed our pass mark (0.2 eV and 25%, with differences under 50% off and 85% right in sign). Trends between faces are barely tested. No measured case had a halogen, a precursor or a large ligand, or was on Mo or a compound.", "That check is of clean faces. Among spectators only two values were checked, water's binding among O on Ru and CO's barrier to burning among O on Rh (with 0.44 of a layer, against the measured 0.5), and the mean absolute error was 0.18 eV (20% of the mean size) in rev-vdW-DF2, 0.33 (37%) in r²SCAN+rVV10, 0.18 (21%) in optB88-vdW and 0.27 (30%) in RPBE. These are too few for a pass.", "A lower arrangement may exist. A fragment that is no step's reactant has seldom had such a start.", "Of 161 random states and tops on covered faces, a search twice as long from another seed found one lower by over 0.1 eV for 29 (18%), by 1.12 eV at most, and only a higher one for 25. It found one for 1 of the 2 that had none.", "In 14 random cases with no spin in the narrower cells, VASP's r²SCAN+rVV10 gave the saddles' heights over their two ends within 0.008 eV of this program's on average (1.0% of their mean size), and 0.04 eV at worst."], "search": "The learned potential PET-MAD relaxed 72 starts, and then 48 changes to the lowest. One more had DFT's state on the clean face, held while the spectators settled. Some were set aside, as it bonded to a spectator (27 starts); it broke up (10 starts). Another learned potential relaxed the lowest again. DFT relaxed 6 of the proposed structures.", "reaction": "HCl(g) → HCl*", "its_energy_eV": {"covered": {"rev-vdW-DF2": -0.5, "r²SCAN+rVV10": -0.57, "optB88-vdW": -0.53, "RPBE": -0.07, "range": "0.50 eV, 120% of their mean size (0.07 eV without RPBE)", "signs": "agree"}}, "in_rev-vdW-DF2": {"bonded": "no bond to the slab", "bonds_to_the_slab_Å": "none, and the nearest contact is 2.96 Å", "own_bonds_Å": {"Cl1–H2": 1.31}, "bader_charge_e": 0.05, "bader_charges_e": {"Cl1": -0.3, "H2": 0.35}, "work_function_eV": {"the_layer_alone": 5.94, "with_it": 5.84}, "wavenumbers_cm-1": "57 60 76 358 409 2597", "to_the_nearest_spectators_Å": ["H2–O(l) 1.97", "Cl1–O(l) 3.30", "Cl1–O(l) 3.34"], "structure_Å": "Cl1 0.00 0.00 2.88; H2 -0.41 1.23 2.70; O(l) -0.98 2.30 1.14; O(l) -2.75 -0.29 1.06; O(l) 2.78 -0.31 1.05"}, "notes": ["So that value says nothing of the layer's effect, and isn't given."], "doubts": ["Some of these results are doubtful; see the notes after them."], "notes_on_the_results": {"doubts": ["In rev-vdW-DF2 2 of 6 starts of HCl* didn't stay as they were. The lowest of those became Cl* + H*, 1.02 eV below the given state, which may be short-lived."]}, "run_times": ["a search for a fragment's layers with the learned potential PET-MAD (89 atoms): 1,288 s on 16 vCPUs (AMD EPYC).", "anneals by molecular dynamics, and relaxations with a learned potential, and not DFT (76 atoms): 125 s on one shared H100.", "relaxations with a learned potential, and not DFT, 2 runs (76 to 78 atoms): 2 to 3 s each on one shared H100.", "rev-vdW-DF2 relaxation of a slab in our DFT code, 11 runs (76 to 78 atoms): 40 to 398 s each on 16 vCPUs (AMD EPYC, Intel Xeon).", "rev-vdW-DF2 single point on a slab in our DFT code, with a search for lower electronic states, 4 runs (76 to 78 atoms): 17 to 375 s each on 16 vCPUs (AMD EPYC).", "a search for a fragment's poses with the learned potential PET-MAD (66 atoms): 84 s on 16 vCPUs (AMD EPYC).", "a search for a fragment's poses among spectators with the learned potential PET-MAD (78 atoms): 538 s on 16 vCPUs (AMD EPYC).", "a search for spectators' places around a held fragment with the learned potential PET-MAD (78 atoms): 67 s on 16 vCPUs (AMD EPYC).", "r²SCAN+rVV10 single point on a slab in our DFT code, with a search for lower electronic states, 2 runs (76 to 78 atoms): 117 to 474 s each on 16 vCPUs (AMD EPYC, Intel Xeon).", "optB88-vdW single point on a slab in our DFT code, with a search for lower electronic states, 2 runs (76 to 78 atoms): 35 to 62 s each on 16 vCPUs (AMD EPYC).", "RPBE single point on a slab in our DFT code, with a search for lower electronic states, 2 runs (76 to 78 atoms): 31 to 89 s each on 16 vCPUs (AMD EPYC, Intel Xeon).", "rev-vdW-DF2 force constants of an adsorbate by finite differences in our DFT code (78 atoms): 363 s on 16 vCPUs (Intel Xeon)."]}